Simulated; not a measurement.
{"formula": "Pt6Ge2Si", "space_group": "P-62m", "property": "band gap", "method": {"name": "HSE06, without phonons or spin–orbit coupling", "program": "dft", "known_error": "In our tests HSE06 closed several narrow gaps, of up to 0.3 eV, and an optical one of 0.75 eV. A zero can also be false where the real crystal has a lower symmetry."}, "structure": {"cell": {"a": 6.596, "c": 3.612}, "sites": [["Pt", "3f", 0.2667, 0, 0], ["Pt", "3g", 0.6215, 0, 0.5], ["Ge", "2c", "1/3", "2/3", 0], ["Si", "1b", 0, 0, 0.5]], "relaxed_in": "r²SCAN", "starting_structure": "a calculated one from the Open Quantum Materials Database"}, "values": {"band_gap_eV": 0.0, "band_gap_with_spin_orbit_eV": null}, "ground_state": {"method": "r²SCAN", "program": "dft", "energy_above_hull_meV_per_atom": 73, "band_gap_eV": 0.0, "band_gap_with_spin_orbit_eV": 0.0, "magnetic_order": "none"}, "notes_on_the_results": {"notes": ["HSE06 with spin–orbit coupling wasn't run, since so plain a metal would have no gap with it either."]}, "run_times": {"this_property": ["HSE06 single point with band energies (9 atoms, 128 k-points, bands at 4 k-points): 45 s on 16 vCPUs (AMD EPYC)."]}}